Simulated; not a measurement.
{"formula": "RbLiBi2Se4", "space_group": "Cmcm", "property": "Bader charges", "method": {"name": "r²SCAN+rVV10, with Bader's analysis of the density", "program": "our DFT code", "known_error": "In our tests on over 100 crystals, our DFT code's and VASP's mean charges of an element differed by 0.01 e in the median, and by about 0.3 e at most, in perchlorates, where our DFT code's match a calculation with all the electrons."}, "notes": ["Sites are numbered by element in the order of the structure's list, and are given only where an element's atoms differ by 0.05 e or more.", "A Bader charge is not an oxidation state: in a salt it's usually smaller, and in an alloy it also counts how the atoms share the space.", "Our own script averages the atoms' charges, and gives any maximum of the density on a bond between two like atoms of a non-metal or metalloid to those atoms.", "The values leave out spin–orbit coupling.", "The remaining notes are on the crystal's structure and ground state.", "The ground state's two gaps alone don't show whether spin–orbit coupling has inverted the bands.", "Without spin–orbit coupling, the gap in r²SCAN+rVV10 of a compound of Pb, Bi or Po can be far wider than the real one, as it is in PbTe and Bi₂Te₃.", "With spin–orbit coupling a gap in r²SCAN+rVV10 is usually too narrow, unless the bands are inverted, so it needn't be nearer the real one than the gap without."], "structure": {"cell": {"a": 4.245, "b": 14.336, "c": 14.832}, "sites": [["Rb", "4c", 0, 0.1084, 0.25], ["Li", "4c", 0, 0.8396, 0.25], ["Bi", "8f", 0, 0.3658, 0.0625], ["Se", "4a", 0, 0, 0], ["Se", "4c", 0, 0.4283, 0.25], ["Se", "8f", 0, 0.2637, 0.6102]], "relaxed_in": "r²SCAN+rVV10", "starting_structure": "a calculated one from the Alexandria database"}, "values": {"mean_charges_e": {"Rb": 0.81, "Li": 0.87, "Bi": 1.18, "Se": -1.01}, "charges_of_unlike_sites_e": {"Se1": -0.93, "Se2": -1.18, "Se3": -0.96}, "mean_basin_volumes_Å3": {"Rb": 27.6, "Li": 3.5, "Bi": 24.2, "Se": 36.5}}, "ground_state": {"method": "r²SCAN+rVV10", "program": "our DFT code", "energy_above_hull_meV_per_atom": 16, "magnetic_order": "none"}, "run_times": {"this_property": ["Our DFT code, r²SCAN+rVV10 single point with Bader charges (16 atoms, 96 k-points): 23 s on 16 vCPUs (Intel Xeon)."]}}